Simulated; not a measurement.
{"formula": "Sc3MgGa2", "space_group": "P-3m1", "property": "plasma frequency and Fermi velocity", "method": {"name": "r²SCAN", "program": "The DFT code and BoltzTraP2 26.3.1", "known_error": "In our tests on 28 metals, its plasma frequencies missed the measured ones by 13% in the median and were mostly too high, most of all in the magnets Fe and FeSn, at 1.7 and 2.6 times the measured."}, "notes": ["BoltzTraP2 interpolated the bands from 619 irreducible k-points. The sums over the Fermi surface are at 300 K, without spin–orbit coupling. The plasma frequency is Drude's, unscreened. All electrons are taken to have one mean free path λ, which isn't calculated. Correlations that make electrons heavier are left out."], "values": {"plasma_frequency_eV": 2.7, "rms_fermi_velocity_1e5_m_per_s": 3.09, "resistivity_times_mean_free_path_1e-16_ohm_m2": 22.9, "lowest_plasma_frequency_eV": 2.67, "highest_plasma_frequency_eV": 2.75, "resistivity_times_mean_free_path_along_best_axis_1e-16_ohm_m2": 22.6, "resistivity_times_mean_free_path_along_worst_axis_1e-16_ohm_m2": 23.0}, "structure": {"cell": {"a": 4.804, "c": 11.826}, "sites": [["Sc", "2c", 0, 0, 0.2393], ["Sc", "2d", "1/3", "2/3", 0.073], ["Sc", "2d", "1/3", "2/3", 0.5803], ["Mg", "2d", "1/3", "2/3", 0.3285], ["Ga", "1a", 0, 0, 0], ["Ga", "1b", 0, 0, 0.5], ["Ga", "2d", "1/3", "2/3", 0.8199]], "relaxed_in": "r²SCAN", "starting_structure": "a calculated one from the Alexandria database"}, "ground_state": {"method": "r²SCAN", "program": "dft", "energy_above_hull_meV_per_atom": 64, "magnetic_order": "none"}, "notes_on_the_results": {"notes": ["The plasma frequency is 2.67 eV in the ab plane and 2.75 along c, with a root mean square of 2.70. On their own k-mesh, these sums have 0.57 states per eV and atom at the Fermi level.", "The resistivity times λ is 23.0 × 10⁻¹⁶ Ω m² in the ab plane and 22.6 along c, with a harmonic mean of 22.9."]}, "run_times": {"this_property": ["r²SCAN single point with band energies, 7 runs (12 atoms, 243 k-points): from 9 s (bands at 50 k-points) to 25 s (bands at 619 k-points) on 16 vCPUs (AMD EPYC), summing to 2.0 min.", "BoltzTraP2, band interpolation and Boltzmann transport, 4 runs (12 atoms, 7 bands): from 3 s (50 irreducible k-points) to 5 s (285 irreducible k-points) on 4 vCPUs (AMD EPYC), summing to 16 s.", "Together these used 33 vCPU-minutes."]}}